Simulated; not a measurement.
{"formula": "VSi2", "space_group": "P6_422", "property": "relaxed structure and ground state", "method": {"name": "HSEsol", "program": "dft", "in_general": "The crystal is relaxed with density functional theory in a plane-wave PAW code, using HSEsol, a hybrid of PBEsol with a quarter of exact exchange at short range, with spin. DFT starts from a learned potential's guess (PET-MAD or PET-OMat) where that lies near the starting structure, and from the starting structure too where the guess goes far. A few collinear magnetic orders are tried wherever a moment survives, and the relaxation keeps the starting symmetry unless such an order lowers it. All this is at 0 K, for perfectly ordered crystals, without zero-point energy, spin–orbit coupling, a Hubbard U or long-range dispersion forces. Here r²SCAN relaxes each crystal first and searches its magnetic orders. HSEsol then relaxes it again on a coarser k-mesh, and its energy is corrected to the usual mesh by the change that r²SCAN shows between the two. In HSE06, where we tested it, that leaves an error of about 2 meV per atom in an insulator, and up to 20 in a metal. Where both functionals give a crystal no moments and a gap of over 0.15 eV, and r²SCAN shows that the coarser mesh displaces its structure, that is corrected in the same way.", "caveats": ["In a magnetic alloy or element, HSEsol has several states of the d orbitals, and one of lower symmetry may lie below this one. In our tests in HSE06 one did in four of eight such metals, by 0.04 to 0.21 eV per atom.", "HSEsol keeps HSE06's screening length, which HSE06's authors chose partly by its agreement with 13 solids' measured band gaps."]}, "notes": ["In a magnetic alloy or element, HSEsol has several states of the d orbitals, and one of lower symmetry may lie below this one. In our tests in HSE06 one did in four of eight such metals, by 0.04 to 0.21 eV per atom.", "HSEsol began from r²SCAN's result, and ran on a coarser k-mesh. Its energy is corrected to the usual mesh by the change that r²SCAN shows between the two, which in a metal leaves it uncertain by 5 to 20 meV per atom."], "values": {"volume_Å3_per_atom": 12.17, "density_g_per_cm3": 4.87, "formation_energy_eV_per_atom": -0.596, "band_gap_eV": 0.0, "magnetic_order": "ferromagnetic", "net_spin_moment_μB_per_formula_unit": 0.37, "largest_atomic_spin_moment_μB": 0.37}, "structure": {"cell": {"a": 4.488, "c": 6.28}, "sites": [["V", "3c", 0.5, 0, 0], ["Si", "6i", 0.1636, 0.3272, 0]], "relaxed_in": "HSEsol", "starting_structure": "a measured one from the Crystallography Open Database", "before_relaxation": {"space_group": "P6_422", "cell": {"a": 4.573, "c": 6.374}, "sites": [["V", "3c", 0.5, 0, 0], ["Si", "6i", 0.1626, 0.3252, 0]]}}, "measured": ["Measured at an unlisted temperature: a = 4.573 Å and c = 6.374 Å (Materials Research Society Symposia Proceedings 646 N4.3.1, 2001; COD 1532198). The relaxed volume is 5.1% smaller. In the measured cell, the relaxed fractional coordinates put every atom within 0.01 Å of its measured place."], "notes_on_the_results": {"notes": ["Relaxed VSi₂: space group P6_422, 9 atoms in the primitive cell, 12.17 Å³ per atom, 4.87 g/cm³", "Neighbours: V has 10 Si (4 at 2.47, 4 at 2.58 and 2 at 2.62 Å) and 4 V at 3.07 Å. Si has 5 Si (2 at 2.45, 1 at 2.54 and 2 at 2.62 Å) and 5 V (2 at 2.47, 2 at 2.58 and 1 at 2.62 Å).", "Formation energy: −0.596 eV per atom, from bcc V (space group Im-3m, ferromagnetic in the lowest state that our search found in HSEsol, unlike the real metal) and Si (space group Fd-3m).", "Magnetism: ferromagnetic, with a net moment of 0.37 μB per formula unit (μ₀M = 0.117 T). The moments within atomic spheres, whose radii are about 0.4 of each atom's shortest bond and so grow with it, are V 0.37 μB. This order is the lowest that a search in r²SCAN found from seven collinear starts. In r²SCAN itself, the best order with opposed spins lies 1.1 meV per V above parallel spins.", "r²SCAN had relaxed the crystal to 12.49 Å³ per atom.", "Band gap (HSEsol): none, so it is a metal."]}, "run_times": {"this_calculation": ["r²SCAN single point, 15 runs: from 4 s (9 atoms, 144 k-points) to 84 s (9 atoms, 968 k-points, spin-polarised) on 4 vCPUs, summing to 9.5 min.", "r²SCAN single point, 3 runs (18 atoms, 192 k-points, spin-polarised, light settings): 34 to 47 s each on 16 vCPUs, summing to 2.0 min.", "r²SCAN relaxation (9 atoms, 384 k-points, 4 steps): 19 s on 4 vCPUs (AMD EPYC).", "r²SCAN relaxation (9 atoms, 968 k-points, 4 steps): 19 s on 16 vCPUs (Intel Xeon).", "HSEsol single point, 2 runs (9 atoms, 144 k-points): 40 s and 3.0 min (spin-polarised) on 16 vCPUs.", "HSEsol relaxation, 2 runs (9 atoms, 144 k-points, 4 steps): 2.0 min and 3.0 min (spin-polarised) on 16 vCPUs (AMD EPYC).", "Together these used 3.6 vCPU-hours."]}}